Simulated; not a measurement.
{"formula": "CaLaMg2Au4", "space_group": "P4/mmm", "property": "orbital make-up of the electronic states", "method": {"name": "r²SCAN, with Löwdin's projections of the states", "program": "our DFT code", "known_error": "In our tests on 61 crystals, our DFT code and VASP agreed within 0.05 eV on a centre and 1 point on a share nine times in ten, but another choice of orbitals often changes a share by 10 to 60% of itself, and typically moves a centre by 0.1 eV, or by 0.3 for an early metal's d and 0.7 for a metal's p."}, "notes": ["Our DFT code projects the states on free atoms' orbitals, made orthogonal by Löwdin's method, and our own script averages over energy, so counts and shares are approximate.", "A shell's centre is the mean energy of the middle 80% of its filled states, over all its element's atoms, and its marks are the means around their 10% and 90% points. Its count includes its share of the bonds, so a formally empty shell has one too.", "Energies are from the Fermi level, and states are counted down to −12 eV, or −17 for La 5d. A shell may have gaps between its marks, so its centre is a mean and needn't be a level. Weight in a distant band can pull a mark far out, and the centre too.", "Densities of states are of both spins, and are converged to about 5%, except beside narrow peaks and in dips. Those at the Fermi level are averaged over about 0.1 eV, so beside a steep edge they take in its tail.", "The empty d shell of Ca is projected on for the shares, and not for the counts.", "The d shells of Ca and La are wide enough to take in part of the neighbours' states, so their weight in the filled states and at the Fermi level can be too high.", "The f shell of La is empty in the free atom, so its count is mixed in from other states, and its weight in the filled states and at the Fermi level depends much on the projection.", "These states are calculated without spin–orbit coupling, which would split Au 5d."], "caution": "Some of these results are doubtful; see the notes after them.", "structure": {"cell": {"a": 5.001, "c": 7.009}, "sites": [["Ca", "1a", 0, 0, 0], ["La", "1d", 0.5, 0.5, 0.5], ["Mg", "1b", 0, 0, 0.5], ["Mg", "1c", 0.5, 0.5, 0], ["Au", "4i", 0, 0.5, 0.2368]], "relaxed_in": "r²SCAN", "starting_structure": "a calculated one from the Open Quantum Materials Database"}, "values": {"filled_shells": {"La 5d": {"electrons_per_atom": 2.7, "centre_eV": -2.7, "lower_mark_eV": -5.6, "upper_mark_eV": -0.2}, "La 4f": {"electrons_per_atom": 0.2, "centre_eV": -2.62, "lower_mark_eV": -5.1, "upper_mark_eV": -0.2}, "Au 5d": {"electrons_per_atom": 9.7, "centre_eV": -4.72, "lower_mark_eV": -5.5, "upper_mark_eV": -3.9}}, "states_at_the_fermi_level_per_eV_per_atom": 0.58, "mean_states_per_eV_per_atom_in_ranges_from_the_fermi_level": {"−1.5 to 0 eV": 0.34, "−0.3 to 0 eV": 0.51, "0 to 0.3 eV": 0.55, "0 to 1.5 eV": 0.44}, "shares_at_the_fermi_level_percent": {"La 5d": 28, "Ca 3d": 13, "Au 5d": 5, "La 4f": 3, "the rest": 51}, "states_at_the_fermi_level_per_eV_per_atom_of_its_element": {"Ca 3d": 0.61, "La 5d": 1.3, "La 4f": 0.12, "Au 5d": 0.061}}, "ground_state": {"method": "r²SCAN", "program": "our DFT code", "energy_above_hull_meV_per_atom": 67, "magnetic_order": "none"}, "notes_on_the_results": {"notes": ["Within 1.5 eV of the Fermi level the density of states, per eV and atom and averaged over about 0.1 eV, is highest (0.60) at +0.50 eV. Within 1.5 eV of the Fermi level it is lowest (0.23) at the lower end of that range.", "The rest of the states lies in shells that aren't named, such as most elements' outer s, or in no orbital, as between the atoms. At the Fermi level it is so large that the named shells are a poor description. Most metals' empty p shells aren't projected on, so their neighbours' counts and shares take in part of that weight."]}, "run_times": {"this_property": ["Our DFT code, r²SCAN single point with density of states, 2 runs (8 atoms, 245 k-points, 1,690-point k-mesh for the density of states): 10 to 18 s each on 16 vCPUs (AMD EPYC).", "Of these, the runs added for the analysis of the shells (methods run: r²SCAN) used 4.8 vCPU-minutes.", "Of these, the runs added for the analysis of the Fermi level (methods run: r²SCAN) used 2.7 vCPU-minutes.", "A calculation may also rest on runs that weren't added for it."]}}